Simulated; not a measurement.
{"formula": "Sc5ZrRu6", "space_group": "Immm", "property": "Bader charges", "method": {"name": "r²SCAN, with Bader's analysis of the density", "program": "our DFT code", "known_error": "In our tests on over 100 crystals, our DFT code's and VASP's mean charges of an element differed by 0.01 e in the median, and by about 0.3 e at most, in perchlorates, where our DFT code's match a calculation with all the electrons."}, "notes": ["A Bader charge is not an oxidation state: in a salt it's usually smaller, and in an alloy it also counts how the atoms share the space.", "Our own script averages the atoms' charges, and gives any maximum of the density on a bond between two like atoms of a non-metal or metalloid to those atoms.", "Electrons between the atoms, as in an electride, count as an atom's unless the density has a maximum there."], "values": {"mean_charges_e": {"Sc": 1.49, "Zr": 1.46, "Ru": -1.49}, "mean_basin_volumes_Å3": {"Sc": 10.0, "Zr": 13.0, "Ru": 22.4}}, "structure": {"cell": {"a": 4.53, "b": 6.411, "c": 13.582}, "sites": [["Sc", "2a", 0, 0, 0], ["Sc", "4i", 0, 0, 0.3309], ["Sc", "4j", 0.5, 0, 0.1661], ["Zr", "2d", 0.5, 0, 0.5], ["Ru", "4h", 0, 0.2472, 0.5], ["Ru", "8l", 0, 0.2516, 0.1656]], "relaxed_in": "r²SCAN", "starting_structure": "a calculated one from the Alexandria database"}, "ground_state": {"method": "r²SCAN", "program": "our DFT code", "energy_above_hull_meV_per_atom": 0, "magnetic_order": "none"}, "run_times": {"this_property": ["Our DFT code, r²SCAN single point with Bader charges (12 atoms, 480 k-points): 13 s on 16 vCPUs (Intel Xeon)."]}}